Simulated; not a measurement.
{"formula": "Co5NiPt6", "space_group": "Immm", "property": "magnetocrystalline anisotropy and orbital moments", "method": {"name": "r²SCAN with spin–orbit coupling, in the projected form, by second variation, summed by tetrahedra", "program": "dft", "known_error": "On 20 ferromagnetic metals in our tests, given their measured structures and orders, it had the measured easy direction for 16 and the anisotropy constant within a factor of two for 10, but another order can reverse its sign. r²SCAN has no unique form for spins that can tilt. On 60 random magnets with small cells, in the DFT code but with smearing, older PAW data and coarser k-meshes, the spin–orbit part in its multicollinear form, which we trust less, differed from the projected form's by a median of 21%, and had the other sign for 6. In the projected form, second variation came within 10% of self-consistent runs for 56 of the 58 of those that had both."}, "notes": ["The anisotropy field is 2K/M, the magnetic hardness is √(K/μ₀M²), and the bound on the energy product is for a coercivity as large as that field.", "With so heavy an element, second variation can be a third off a self-consistent result.", "The anisotropy is for 0 K, and includes the dipolar energy. We haven't tested the orbital moments against measurements.", "An element's sites are numbered as they come in the structure.", "The remaining notes are on the crystal's structure and ground state.", "r²SCAN puts the magnetic metals Cr, Fe and Co too low in energy beside many of their compounds, so one that has been made can seem unstable, most of all where that element is among its competing phases.", "r²SCAN can give a metal moments that are too large, or that the real one lacks, and can choose the wrong order."], "values": {"anisotropy_constant_MJ_per_m3": 1.94, "anisotropy_energy_meV_per_magnetic_atom": 0.32, "easy_axis": "b", "hard_axis": "c", "direction_is_clear_of_the_k_point_error": true, "anisotropy_field_T": 4.9, "magnetic_hardness_parameter": 1.57, "bound_on_the_energy_product_kJ_per_m3": 197, "spin_magnetisation_T": 1.0, "orbital_moments_μB": {"spins along b": {"Co1": 0.104, "Co2": 0.097, "Co3": 0.096, "Ni": 0.071, "Pt1": 0.083, "Pt2": 0.081}, "spins along a": {"Co1": 0.076, "Co2": 0.085, "Co3": 0.083, "Ni": 0.039, "Pt1": 0.096, "Pt2": 0.089}}}, "structure": {"cell": {"a": 3.824, "b": 7.408, "c": 11.318}, "sites": [["Co", "2a", 0, 0, 0], ["Co", "4i", 0, 0, 0.3309], ["Co", "4j", 0.5, 0, 0.1663], ["Ni", "2d", 0.5, 0, 0.5], ["Pt", "4h", 0, 0.2484, 0.5], ["Pt", "8l", 0, 0.2507, 0.1667]], "relaxed_in": "r²SCAN", "starting_structure": "a calculated one from the Alexandria database"}, "ground_state": {"method": "r²SCAN", "program": "dft", "energy_above_hull_meV_per_atom": 3, "magnetic_order": "ferromagnetic"}, "notes_on_the_results": {"notes": ["Spin–orbit coupling is added to the collinear state by second variation. In r²SCAN the spin moments within atomic spheres are Co1 2.19, Co2 2.23, Co3 2.24, Ni 1.01, Pt1 0.39, Pt2 0.38 μB. The magnetic atoms are taken to be those of Co1, Co2, Co3 and Ni.", "The easiest direction is b. Spins along a cost 0.324 meV per magnetic atom more, and along c, the hardest, 0.702. The barrier between the first two is K = 1.94 MJ/m³, to within about 0.15 from the k-points and how they are summed.", "In meV per magnetic atom, the energy along a less that along b is made of +0.386 from spin–orbit coupling in second variation with smearing, −0.047 from removing the smearing and −0.015 from the dipolar fields between the atoms (without a sample's shape). Half the change in each element's spin–orbit energy is Co −0.230, Ni +0.059, Pt +0.557. That splits what two elements cause together equally between them, and would add up to the first part if second order were exact.", "Orbital moments are means over a site's atoms, projected on orthogonalised (Löwdin) atomic orbitals, in second variation, and positive where parallel to the atom's spin.", "The dipolar part is summed over the spin density of the run without spin–orbit coupling. It leaves out each atom's field on itself, taking an atom to be all the points that lie nearest to it.", "In its projected form, r²SCAN sees the spin density only along the direction that is being tested, so a tilt of the spins away from that direction has no exchange field.", "The finest k-mesh has 10,125 points. The directions' energies are summed on it by tetrahedra, which have no smearing but converge more slowly with the k-mesh. The density, the spin and orbital moments and the elements' shares have a Gaussian smearing of 0.1 eV. The PAW data and the cutoff, of 627 eV, are the defaults of the DFT code."]}, "run_times": {"this_property": ["r²SCAN single point (12 atoms, 375 k-points, spin-polarised): 40 s on 8 vCPUs (Intel Xeon).", "NumPy and SciPy, dipolar sum over the spin density: 4 s on 8 vCPUs (Intel Xeon).", "r²SCAN single point with force-theorem magnetic anisotropy, continued from the converged state, 2 runs (12 atoms, 375 k-points, spin-polarised): 6.2 min (3,000-point k-mesh for the non-self-consistent bands) and 13 min (10,125-point k-mesh for the non-self-consistent bands) on 8 vCPUs (Intel Xeon).", "Together these used 2.7 vCPU-hours."]}}